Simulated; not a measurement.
{"film": "densified amorphous SiO₂", "guest": "Zn", "charge": "0", "method": "Plane-wave PAW DFT in our DFT code, at Γ, in fixed periodic cells with one added atom of the guest. Many starts were proposed by a learned potential, and r²SCAN found every structure here, with a cutoff of 330 eV, coarse grids and a held total spin. Energies are single points at those structures, with a free spin and the program's search for lower electronic states, in r²SCAN, r²SCAN+rVV10 and PBEsol at 570 eV, and in HSE06 and DD-PBE0 at 510 eV. (The cutoffs are smooth, and the program's warnings quote their upper ends, 10% higher.) Another method may prefer another site, spin or path than r²SCAN's. DD-PBE0 is PBE0 with 1/ε∞ of exact exchange, here 0.43. A full shell with a wide gap was tested for a magnetic state only in r²SCAN. There is no spin–orbit coupling, and no thermal or zero-point term. A cell's highest filled and lowest empty Kohn–Sham levels are given where they lie at the guest, shifted for its images, which can put them outside the gap.", "cells": "The film is modelled by 5 periodic cells, with no surface, which were chosen from 12 for a low energy and a wide gap. Each was built from chosen groups, with no dangling bond, by Wooten, Winer and Weaire's bond switching on our own rough springs, at a chosen 2.7 g/cm³, so its chemistry is assumed, and a deposited film has more defects. The learned potential PET-MAD-S 1.6 then relaxed each, with or without a brief anneal, and kept whichever of 40 or more local disturbances lowered it, and r²SCAN+rVV10 relaxed it to zero stress. This record uses 2 of them.", "check_against_measurements": "This film and charge haven't been checked. In the method's main check, which it missed, singly charged ions' barriers in SiO₂ and As₂Se₃ were about a quarter too low. Six looser comparisons were from 56% too low to 31% too high, and four disputed or doubtful measurements were missed by factors of 2 to 9.", "known_errors": "Cells' barriers scatter by a median 21% of their mean. A missed chain leaves a barrier too high, and a missed site too low. Searched twice as hard from another seed, 11 barriers under 2.8 eV moved by a mean of 7% (37% at worst). Higher ones are usually too high: 11 moved by a mean of 12% (39% at worst), mostly downwards. The RPA, at r²SCAN's structures, differed from 113 full shells' barriers by a mean of 4%, and VASP's r²SCAN from 14 barriers by 1%. In cells four times as large, 9 barriers at charge +1 moved by a mean of 1.4%, and 3 other saddles weren't found again. Real films have rarer and deeper traps, and other defects, than a few small cells do.", "film_alone": {"atoms_in_a_cell": {"Si": 40, "O": 80}, "density_g_per_cm3": 2.57, "r²SCAN_permittivity_at_Γ_as_a_median_of_three_cells": {"static": 4.32, "optical": 2.33}, "gap_at_Γ_eV": {"r²SCAN": 6.37, "r²SCAN+rVV10": 6.26, "PBEsol": 5.62, "HSE06": 7.54, "DD-PBE0": 10.23}}, "definitions": "A cell's barrier is the highest top on the lowest chain of hops found that takes the guest from its lowest site to a site at least 10 Å away, and counts from the lowest site. The search, in r²SCAN, pulled the guest from the low sites in many directions, ran elastic bands between some of them, converged the saddles that mattered, and relaxed to both sides of each. The other methods were run only at the first site and r²SCAN's one or two highest tops, so they can miss their own highest. It's that atom's own barrier, with no field and no other defect. The charge is the whole cell's, and the barrier has no correction for its images. The film's strain energy is that of its atoms as they stand, with the guest taken away, over the untouched film. Its lasting change compares the last site with the first, each emptied and relaxed. Two of the film's atoms count as bonded up to 0.33 Å over their covalent radii's sum, unless both are Si, Ge, B or P and they share two or more N, O or C neighbours. A bond is listed as broken or made only if their distance also changes by over 0.5 Å, and a metal's contacts with metals, Si or Ge aren't listed.", "this_charge's_mean_energy_over_the_stablest_at_mid-gap_eV": {"r²SCAN": 0.0, "HSE06": 0.0}, "mean_barrier_eV": {"r²SCAN": 1.72, "r²SCAN+rVV10": 1.7, "PBEsol": 1.44, "HSE06": 1.78, "DD-PBE0": 1.9}, "methods_spread_percent_of_r²SCAN's": 27, "methods_agree_on_the_cells'_order": true, "rates": {"about": "log₁₀ of the rate a second of such a move, from each method's mean barrier, with an assumed prefactor of 10¹³ a second, no field, and the film and the charge unchanged. An error of 0.2 eV is 1.5 powers of ten at 400 °C.", "100 °C": {"r²SCAN": -10.2, "r²SCAN+rVV10": -10.0, "PBEsol": -6.4, "HSE06": -11.0, "DD-PBE0": -12.7, "r²SCAN's_slowest_and_fastest_cells": [-13.0, -7.6]}, "400 °C": {"r²SCAN": 0.1, "r²SCAN+rVV10": 0.3, "PBEsol": 2.2, "HSE06": -0.3, "DD-PBE0": -1.2, "r²SCAN's_slowest_and_fastest_cells": [-1.4, 1.6]}}, "by_cell": {"cell 1": {"search": "6 paths that a learned potential proposed, 343 pulls and 18 bands met 61 sites and 18 converged saddles, in 7,954 force calls, until nothing was left to try.", "barrier_eV": {"r²SCAN": 1.93, "r²SCAN+rVV10": 1.89, "PBEsol": 1.63, "HSE06": 1.94, "DD-PBE0": 2.12}, "r²SCAN": {"lowest_site": {"film's_bonds_changed": {"broken": {"Si–O": 1}}, "neighbours_Å": "O 1.86, O 2.20, Si 2.31", "guest's_Bader_charge_e": 0.82, "cell's_moment_μB": 0, "highest_filled_level": {"over_the_film's_valence_edge_eV": 1.58, "share_on_the_guest": 0.28}, "film's_strain_energy_eV": 5.55, "atoms_within_3.6_Å_of_the_guest_xyz": "O -0.50 0.63 -1.68; O -2.00 0.67 0.63; Si 2.08 -0.84 0.56; O 1.02 2.04 1.11; Si 0.68 0.27 -2.68; O 1.19 -1.29 -2.49; O -1.25 -0.39 2.78; O 2.64 0.10 1.83; O -1.02 3.05 -0.14; Si -2.59 -0.14 1.95; Si -2.36 2.23 0.16; O 2.12 -2.40 0.95; Si 0.51 3.34 0.26; O 1.93 1.29 -2.52; O 3.33 -0.64 -0.52; O -1.28 -3.18 0.64; Si 2.35 1.67 2.00"}, "highest_top": {"distance_from_the_lowest_site_Å": 7.9, "film's_bonds_changed_since_then": {"made": {"Si–O": 1}}, "neighbours_Å": "O 2.32", "guest's_Bader_charge_e": 0.18, "cell's_moment_μB": 0, "highest_filled_level": {"over_the_film's_valence_edge_eV": 3.84, "share_on_the_guest": 0.59}, "film's_strain_energy_eV": 0.77, "atoms_within_3.6_Å_of_the_guest_xyz": "O 0.72 2.19 -0.21; O -0.53 -1.92 1.51; O -2.23 0.20 1.49; O 1.30 -1.26 -2.05; Si -0.04 2.47 -1.62; Si -0.56 -2.91 0.21; O -1.54 -2.41 -0.98; Si -1.65 -1.09 2.31; O 0.57 1.38 -2.68; Si 2.10 -2.24 -1.02; O -1.65 2.36 -1.54; Si 1.59 0.12 -2.86; O 0.96 -3.13 -0.28; O 3.02 -1.50 0.08; Si 2.07 2.74 0.47"}, "hops": [{"top_eV": 1.77, "neighbours_at_the_top_Å": "O 2.05, O 2.06, Si 2.29", "next_site_eV": 0.63, "neighbours_there_Å": "none (the nearest is O at 2.64)", "guest_moves_Å": 2.7, "film's_largest_move_Å": 1.9, "lesser_sites_passed": 2}, {"top_eV": 1.37, "neighbours_at_the_top_Å": "none (the nearest is O at 2.61)", "next_site_eV": 0.41, "neighbours_there_Å": "none (the nearest is O at 2.70)", "guest_moves_Å": 6.3, "film's_largest_move_Å": 0.3}, {"top_eV": 1.93, "neighbours_at_the_top_Å": "O 2.32", "next_site_eV": 1.28, "neighbours_there_Å": "O 2.42, Si 2.54", "guest_moves_Å": 4.4, "film's_largest_move_Å": 0.5}, {"top_eV": 1.57, "neighbours_at_the_top_Å": "Si 2.81, Si 2.86", "next_site_eV": 1.29, "neighbours_there_Å": "O 2.29, Si 2.61", "guest_moves_Å": 2.7, "film's_largest_move_Å": 0.4}], "film's_bonds_changed_at_the_end": {"made": {"Si–O": 1}}, "lasting_change_in_the_film_eV": 0.0}}, "cell 2": {"search": "139 pulls and 5 bands met 37 sites and 5 converged saddles, in 2,516 force calls, until nothing was left to try.", "barrier_eV": {"r²SCAN": 1.52, "r²SCAN+rVV10": 1.52, "PBEsol": 1.25, "HSE06": 1.62, "DD-PBE0": 1.69}, "r²SCAN": {"lowest_site": {"film's_bonds_changed": "none", "neighbours_Å": "none (the nearest is O at 3.08)", "guest's_Bader_charge_e": 0.12, "cell's_moment_μB": 0, "highest_filled_level": {"over_the_film's_valence_edge_eV": 2.74, "share_on_the_guest": 0.76}, "film's_strain_energy_eV": 0.02, "atoms_within_3.6_Å_of_the_guest_xyz": "O -0.15 -2.72 -1.42; O -1.45 2.23 1.70; O 0.55 3.14 0.12; O 0.48 -0.80 3.06; O -3.27 -0.29 -0.01; O 2.57 0.66 2.02; O -0.40 -0.72 -3.30; O 2.53 -0.57 -2.40; O -1.14 1.77 -2.91"}, "highest_top": {"distance_from_the_lowest_site_Å": 7.3, "film's_bonds_changed_since_then": "none", "neighbours_Å": "O 2.41", "guest's_Bader_charge_e": 0.17, "cell's_moment_μB": 0, "highest_filled_level": {"over_the_film's_valence_edge_eV": 3.25, "share_on_the_guest": 0.6}, "film's_strain_energy_eV": 0.53, "atoms_within_3.6_Å_of_the_guest_xyz": "O -0.49 -1.97 -1.31; O -0.76 2.38 0.23; Si 0.68 -2.59 -0.35; O 1.13 1.35 2.17; Si -0.20 2.17 1.76; O 2.17 -1.91 -0.41; O 0.10 -2.78 1.15; Si -1.50 2.40 -1.22; O -0.30 2.10 -2.27; O 3.11 0.26 0.82; O -2.67 1.27 -1.42; O -1.48 1.53 2.51; Si 2.55 0.60 2.30; Si -1.95 -2.30 -1.90"}, "hops": [{"top_eV": 1.18, "neighbours_at_the_top_Å": "O 2.34, Si 2.61", "next_site_eV": 1.0, "neighbours_there_Å": "O 2.36, O 2.40, Si 2.47", "guest_moves_Å": 3.6, "film's_largest_move_Å": 0.5}, {"top_eV": 1.45, "neighbours_at_the_top_Å": "O 2.21, Si 2.79", "next_site_eV": 0.55, "neighbours_there_Å": "none (the nearest is O at 2.61)", "guest_moves_Å": 3.2, "film's_largest_move_Å": 0.3}, {"top_eV": 1.52, "neighbours_at_the_top_Å": "O 2.41", "next_site_eV": 0.48, "neighbours_there_Å": "none (the nearest is O at 2.84)", "guest_moves_Å": 5.0, "film's_largest_move_Å": 0.3}, {"top_eV": 1.03, "neighbours_at_the_top_Å": "O 2.28", "next_site_eV": 0.89, "neighbours_there_Å": "none (the nearest is O at 2.52)", "guest_moves_Å": 3.0, "film's_largest_move_Å": 0.4}], "film's_bonds_changed_at_the_end": "none", "lasting_change_in_the_film_eV": 0.0}}}, "run_times": ["further relaxations at one charge, in r²SCAN at the searches' cutoff, in our DFT code, 2 runs (121 atoms): 1,037 to 1,534 s each on 8 vCPUs (AMD EPYC 9755).", "a stretch of the search for hops, in r²SCAN at the searches' cutoff, in our DFT code, 4 runs (121 atoms): 1,766 to 7,437 s each on 16 vCPUs (AMD EPYC, Intel Xeon, Intel Xeon 6975P-C).", "searches for saddles and their ends with a learned potential, and not DFT, 2 runs (121 atoms): 399 to 476 s each on one shared H100.", "saddles from proposed paths, in r²SCAN at the searches' cutoff, in our DFT code (121 atoms): 1,250 s on 8 vCPUs (Intel Xeon).", "single points in r²SCAN, with the search for lower states, in our DFT code, 6 runs (120 to 121 atoms): 83 to 615 s each on 8 vCPUs (AMD EPYC, Intel Xeon).", "single points in r²SCAN, then r²SCAN+rVV10, then PBEsol, with the search for lower states, in our DFT code, 6 runs (121 atoms): 57 to 391 s each on 8 vCPUs (AMD EPYC, Intel Xeon).", "single points in HSE06, then DD-PBE0, with the search for lower states, in our DFT code, 6 runs (121 atoms): 14 to 21 s each on one H100.", "relaxations of the film with the guest taken out, in r²SCAN at the searches' cutoff, in our DFT code, 2 runs (120 atoms): 250 to 349 s each on 4 vCPUs (Intel Xeon)."]}